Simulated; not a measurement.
{"formula": "CeCu2Zn3", "space_group": "P6/mmm", "property": "surface energy and work function", "of": {"face": "(1 0 -1 0)", "terminations": ["Cu, with 2 Zn at 0.75 Å beneath it as cut", "CeZn, with Cu at 1.50 Å beneath it as cut"]}, "method": {"name": "r²SCAN on a slab", "program": "dft", "known_error": "In our r²SCAN tests on four faces of Fe and Ni, work functions were 0.25 to 1.0 eV too low, and Fe's mean surface energy matched measurement; other magnets' are untested."}, "notes": ["The slab was started in the crystal's magnetic order, and no other was tried at the face.", "Its f electrons can settle in other orbitals than the crystal's, which isn't checked directly. In our tests that moved a metal's surface energy by about 0.1 J/m², and made an oxide's far too high.", "The surface stress is rough: in our test on one face of a metal, it went from 0.8 to 1.9 N/m with the mesh and the thickness.", "The moments are sizes, for each element's outermost atoms, however deep those lie. Each is within a sphere whose radius is about 0.4 of its atom's shortest bond, so a change in that bond at the face changes the value by that alone.", "The slab's two sides differ, so its energy and stress are their means, and any pair of numbers is in the order of the terminations.", "The slab is bare and stoichiometric. A learned potential (PET-OMat) chose its cut and starting positions, from which r²SCAN relaxed it, with its middle held. A reconstruction may have been missed, and no other thickness was tried.", "The remaining notes are on the crystal's structure and ground state.", "r²SCAN leaves the 4f electron of trivalent Ce at the Fermi level, which can make an insulator a metal. A partly filled 4f shell has several states in r²SCAN, and a calculation can end in one that is up to 0.1 eV per atom above the lowest.", "r²SCAN can give a metal moments that are too large, or that the real one lacks, and can choose the wrong order."], "caution": "Some of these results are doubtful; see the notes after them.", "values": {"mean_surface_energy_J_per_m2": 1.23, "work_function_eV": [4.04, 3.04], "mean_tensile_surface_stress_averaged_over_directions_N_per_m": 0.9, "outer_atoms_move_out_from_slab_middle_A": [{"Cu": -0.32}, {"Zn": -0.06, "Ce": -0.03}], "moment_within_spheres_of_topmost_atoms_μB": [{"Ce": 0.87}, {"Ce": 1.07}], "their_moment_within_spheres_in_the_crystal_μB": [{"Ce": 0.9}, {"Ce": 0.9}]}, "structure": {"cell": {"a": 5.199, "c": 4.198}, "sites": [["Ce", "1a", 0, 0, 0], ["Cu", "2c", "1/3", "2/3", 0], ["Zn", "3g", 0.5, 0, 0.5]], "relaxed_in": "r²SCAN", "starting_structure": "a measured one from the Crystallography Open Database", "slab": {"atoms": 24, "thickness_A": 18.0, "surface_cell": {"a": 4.2, "b": 5.2, "gamma": 90.0}}}, "ground_state": {"method": "r²SCAN", "program": "dft", "energy_above_hull_meV_per_atom": 0, "magnetic_order": "antiferromagnetic"}, "notes_on_the_results": {"notes": ["Those differ slightly, which adds to the error of any difference between the runs, and can by itself fail a check.", "The cut breaks 18.3 Ce–Zn (3.34 Å), 13.8 Ce–Cu (3.00 to 3.01 Å), 9.2 Cu–Zn (2.58 Å), 9.2 Zn–Zn (2.60 Å) and 4.6 Cu–Cu (3.00 Å) bonds per nm², for the two new faces together."]}, "run_times": {"this_property": ["The learned potential PET-OMat, first guess at the structure, which DFT may not use (12 atoms): 8 s on 4 vCPUs (AMD EPYC).", "The learned potential PET-OMat, screening and relaxations of candidate slabs, 3 runs (at most 96 atoms): from 43 s (1 face) to 5.8 min (12 faces) on 16 vCPUs (AMD EPYC), summing to 7.8 min.", "r²SCAN relaxation in a fixed cell, with its SCF unconverged, 2 runs (spin-polarised, cell with vacuum): 14 min (24 atoms, 63 k-points) and 48 min (36 atoms, 28 k-points, 3 steps) on 16 vCPUs (AMD EPYC).", "r²SCAN relaxation in a fixed cell (24 atoms, 63 k-points, spin-polarised, cell with vacuum, 4 steps): 56 min on 16 vCPUs (AMD EPYC).", "r²SCAN relaxation in a fixed cell (36 atoms, 28 k-points, spin-polarised, cell with vacuum, 4 steps): 68 min on 32 vCPUs (AMD EPYC).", "r²SCAN single point, 2 runs (spin-polarised, cell with vacuum): 52 min (24 atoms, 143 k-points) and 1.9 h (36 atoms, 66 k-points) on 32 vCPUs.", "r²SCAN single point, 2 runs (12 atoms, spin-polarised): 1.9 min (1,144 k-points) and 5.8 min (1,056 k-points) on 16 vCPUs (AMD EPYC).", "r²SCAN single point, with its SCF unconverged (36 atoms, 66 k-points, spin-polarised, cell with vacuum): 63 min on 16 vCPUs (AMD EPYC).", "r²SCAN relaxation in a fixed cell, 2 runs (48 atoms, 24 k-points, spin-polarised, cell with vacuum, 5 steps): 5.5 to 10 min each on 16 vCPUs (AMD EPYC).", "r²SCAN single point, 3 runs (spin-polarised): from 3.0 min (12 atoms, 1,188 k-points) to 8.0 min (48 atoms, 54 k-points, cell with vacuum) on 16 vCPUs (AMD EPYC), summing to 19 min.", "Together these used 185 vCPU-hours.", "These runs were for 4 cuts of its faces together."]}}